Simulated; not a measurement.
{"formula": "Ag3F4", "space_group": "I-42d", "property": "band gap and magnetic moments under pressure", "method": {"name": "r²SCAN, from cells of slightly less and more volume with the shape and atoms relaxed, at 0 K", "program": "dft", "known_error": "In our tests of r²SCAN on nine mostly stiff crystals without moments, the gap's dE/d ln V was on average 1.0 eV from the measured one and its dE/dP 7 meV per GPa, though a soft crystal's error per GPa can be many times that, and those tests say nothing of a magnet's slopes."}, "notes": ["The remaining notes are on the crystal's structure and ground state.", "r²SCAN can choose the wrong magnetic order, or give one to a crystal that really has none."], "caution": "Some of these results are doubtful; see the notes after them.", "values": {"gap_slope_with_pressure_meV_per_GPa": -4.4, "gap_slope_with_log_volume_eV": 0.25, "least_direct_gap_slope_with_log_volume_eV": 0.57, "log_moment_slope_with_log_volume": 0.05, "hydrostatic_bulk_modulus_GPa": 57.6}, "structure": {"cell": {"a": 6.901, "c": 7.927}, "sites": [["Ag", "4a", 0, 0, 0], ["Ag", "8d", 0.4206, 0.25, 0.125], ["F", "16e", 0.0574, 0.1974, 0.2948]], "relaxed_in": "r²SCAN", "starting_structure": "a guess, made by putting other elements into another crystal's structure, and relaxing or resizing it with learned potentials"}, "ground_state": {"method": "r²SCAN", "program": "dft", "energy_above_hull_meV_per_atom": 0, "band_gap_eV": 0.36, "magnetic_order": "ferromagnetic"}, "notes_on_the_results": {"notes": ["With 1% less and more volume (steps of 0.01 in ln V), and the shape and atoms relaxed, in the same magnetic order, the pressure changes by +0.61 and −0.55 GPa, which is a bulk modulus of 57.6 GPa. Each 1% of volume changes a by 0.23% and c by 0.54%.", "The r²SCAN gap changes by −3 meV when squeezed and by +2 meV when stretched, so dE/d ln V is 0.25 eV and dE/dP is −4.4 meV per GPa.", "The least direct gap changes by −7 meV when squeezed and by +4 meV when stretched, so its dE/d ln V is 0.57 eV and its dE/dP is −9.9 meV per GPa.", "The integral of the spin density's size, which is 0.16 μB per atom, changes by −0.05% when squeezed and by +0.04% when stretched, so d ln m/d ln V is 0.05. The net moment doesn't change.", "A slope of under 1 eV in the volume is within the method's error, so even its sign is unsure.", "The remaining notes are on the crystal's structure and ground state.", "Learned potentials relaxed some other structures of this formula and put them higher, and DFT didn't calculate them, so one may still be lower.", "Without a U, the gap in r²SCAN of a compound with moments on an open d shell can be several times too narrow."]}, "run_times": {"this_property": ["r²SCAN relaxation in a fixed cell, 5 runs (14 atoms, 192 k-points, spin-polarised): from 13 s (1 step) to 25 s (5 steps) on 16 vCPUs (AMD EPYC), summing to 96 s.", "r²SCAN single point with band energies, 3 runs (14 atoms, 192 k-points, bands at 41 k-points, spin-polarised): 10 to 17 s each on 16 vCPUs (AMD EPYC), summing to 42 s.", "Together these used 37 vCPU-minutes."]}}